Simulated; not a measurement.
{"formula": "Pt2RhSi", "space_group": "Fmmm", "property": "relaxed structure and formation energy", "method": {"name": "r²SCAN", "program": "our DFT code", "known_error": "On alloys and other crystals with few anions or none in our tests, it missed measured formation enthalpies by 0.05 eV per atom and volumes by 1.5% on average. Its competing phases and elements may have used any of our builds. Put on one zero, their energies agreed within 0.13 meV per atom in nine of ten, but about one magnetic run in fifty ended in another state."}, "notes": ["A learned potential took the relaxation's first steps, and DFT finished it. No distortion of lower symmetry was looked for, except any that an order of spins or orbitals brings, so the crystal may be unstable against one.", "The values with spin–orbit coupling rest on a further run, with no atom moved. All the others leave it out. In our tests on six compounds, our DFT code and VASP differed by 0.01 eV per atom on average in the coupling's effect on the formation energy.", "The hull is built from a list of measured and predicted phases of these elements, in the same method. Most of those were relaxed by a learned potential and then loosely by DFT, which in a few left the potential's cell as it was.", "In our tests the cohesive energies of 22 transition metals missed by 0.4 eV per atom on average, and a compound carries its elements' errors in proportion.", "The states at the Fermi level are averaged over about 0.1 eV.", "A label such as Pt1 counts that element's sites, in the structure's order.", "The formation energy is relative to fcc Pt, fcc Rh and diamond Si.", "Our list of phases has no other structure of this formula, so none was compared."], "structure": {"cell": {"a": 7.578, "b": 7.693, "c": 7.791}, "sites": [["Pt", "8f", 0.25, 0.25, 0.25], ["Pt", "8h", 0, 0.1841, 0], ["Rh", "8g", 0.3188, 0, 0], ["Si", "8i", 0, 0, 0.2523]], "relaxed_in": "r²SCAN", "before_relaxation": {"source": "a calculated one from the Open Quantum Materials Database", "space_group": "Fmmm", "cell": {"a": 7.631, "b": 7.763, "c": 7.867}, "sites": [["Pt", "8f", 0.25, 0.25, 0.25], ["Pt", "8h", 0, 0.1848, 0], ["Rh", "8g", 0.3181, 0, 0], ["Si", "8i", 0, 0, 0.2516]]}}, "values": {"formation_energy_eV_per_atom": -0.548, "energy_above_hull_meV_per_atom": 101, "cohesive_energy_eV_per_atom": 5.92, "band_gap_eV": 0.0, "states_at_fermi_level_per_eV_per_atom": 0.76, "unenhanced_sommerfeld_coefficient_mJ_per_K2_per_mol_of_atoms": 1.8, "density_g_per_cm3": 15.24, "volume_Å3_per_atom": 14.2, "magnetic_order": "none", "formation_energy_with_spin_orbit_eV_per_atom": -0.529, "band_gap_with_spin_orbit_eV": 0.0, "states_at_fermi_level_with_spin_orbit_per_eV_per_atom": 0.71, "dimensions_of_bonding": 3, "is_polar": false, "nearest_neighbours_Å": {"Rh–Si": 2.37, "Pt–Si": 2.42}, "neighbours": {"Pt1": "4 Si at 2.70 Å, 4 Pt at 2.76 Å and 4 Rh at 2.79 Å [distorted cuboctahedron]", "Pt2": "2 Si at 2.42 Å (108° apart), 5 Pt (4 at 2.76 and 1 at 2.83 Å) and 4 Rh (2 at 2.79 and 2 at 2.80 Å)", "Rh": "2 Si at 2.37 Å (109° apart), 1 Rh at 2.75 Å and 8 Pt (6 at 2.79 and 2 at 2.80 Å)", "Si": "2 Rh at 2.37 Å and 6 Pt (2 at 2.42 and 4 at 2.70 Å)"}, "shortest_distances_of_other_pairs_Å": {"Si–Si": 3.79}, "lowest_mixture_of_other_formulas": [{"formula": "RhPtSi", "space_group": "F-43m", "share_of_atoms": 0.75, "formation_energy_eV_per_atom": -0.866, "structure_is_from": "OQMD"}, {"formula": "Pt", "share_of_atoms": 0.25}], "energy_above_that_mixture_meV_per_atom": 101}, "notes_on_the_results": {"notes": ["No lower state came from starting with parallel or opposed spins. The first, coarse run had moments, which died in the relaxation."]}, "run_times": {"relaxation_and_ground_state": ["The learned potential PET-MAD, first guess at the structure, which DFT may not use (8 atoms): 9 s on 4 vCPUs (AMD EPYC).", "Our DFT code, r²SCAN single point, 13 runs (8 atoms): from 9 s (300 k-points, light settings) to 28 s (7×7×7 k-mesh, spin-polarised, light settings) on 4 vCPUs (Intel Xeon), summing to 3.8 min.", "Our DFT code, r²SCAN single point, 6 runs (spin-polarised, light settings): from 8 s to 17 s (both of those: 16 atoms, 150 k-points) on 16 vCPUs, summing to 70 s.", "Our DFT code, r²SCAN relaxation, 2 runs (8 atoms, 7×7×7 k-mesh, spin-polarised, 6 steps): 9 to 10 s each on 16 vCPUs (AMD EPYC).", "Our DFT code, r²SCAN single point with band energies (8 atoms, 384 k-points, bands at 280 k-points): 15 s on 16 vCPUs (Intel Xeon).", "Our DFT code, r²SCAN single point with density of states (8 atoms, 6×6×6 k-mesh, 12×12×12 k-mesh for the density of states): 5 s on 16 vCPUs (AMD EPYC).", "Our DFT code, r²SCAN+SOC single point with density of states (8 atoms, 6×6×6 k-mesh, 12×12×12 k-mesh for the density of states): 13 s on 16 vCPUs (AMD EPYC).", "Together these used 48 vCPU-minutes."]}}